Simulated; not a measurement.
{"formula": "ZnCr2S4", "space_group": "Fd-3m", "property": "the elastic constants, and the bulk, shear and Young's moduli", "method": {"name": "small strains, starting from the crystal as relaxed in AM05", "program": "VASP 6.6.1", "run_in": "AM05", "as_run": ["VASP strained the relaxed crystal, in AM05."], "in_general": "The cell is strained slightly along each independent direction, its atoms are relaxed, and the elastic constants are read from the stresses, in the ground state's own method and magnetic order. The moduli are Hill's means for a dense polycrystal at 0 K. They say how a perfect crystal gives at first, and nothing of when it yields or breaks. Our DFT code, VASP or ABINIT gives the forces and stresses, and our own scripts fit the constants to them. Outside our DFT code they also relax the atoms, and they correct VASP's stress for its cutoff."}, "notes": ["VASP strained the relaxed crystal, in AM05."], "structure": {"origin_choice": 2, "cell": {"a": 9.861}, "sites": [["Zn", "8a", 0.125, 0.125, 0.125], ["Cr", "16d", 0.5, 0.5, 0.5], ["S", "32e", 0.2601, 0.2601, 0.2601]], "relaxed_in": "AM05", "starting_structure": "a measured one from the Crystallography Open Database"}, "values": {"bulk_modulus_in_GPa": 93, "shear_modulus_in_GPa": 39, "Young's_modulus_in_GPa": 103}, "notes_on_the_results": {"notes": ["Elastic constants in GPa (atoms relaxed under strains of about 1%, averaged over magnetic domains): C₁₁ = 139, C₁₂ = 69.5, C₄₄ = 42.3.", "A polycrystal, by Hill's mean: bulk modulus 92.6 GPa, shear modulus 39.1 GPa, Young's modulus 103 GPa, Poisson's ratio 0.32."]}, "run_times": {"this_calculation": ["The learned potential PET-OMat, finite-difference Hessian to precondition DFT's relaxation, 5 runs (28 atoms): 10 to 14 s each on 4 vCPUs (AMD EPYC), summing to 64 s.", "VASP, AM05 relaxation in a fixed cell for the elastic constants, 5 runs (28 atoms, 108 k-points, spin-polarised): from 11 min (2 steps) to 42 min (4 steps) on 32 vCPUs, summing to 2.2 h.", "Together these used 69 vCPU-hours."]}}